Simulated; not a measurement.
{"formula": "YAgMgTe3", "space_group": "P2_1/m", "property": "Seebeck coefficient against doping and temperature", "of": {"carriers": "electrons"}, "method": {"name": "Boltzmann equation at a constant relaxation time, on HSE06's bands with spin–orbit coupling, as our own script fitted them to its levels and r²SCAN's", "program": "The DFT code and BoltzTraP2 26.3.1", "known_error": "In our tests on 16 doped crystals with gaps under 1 eV in r²SCAN, it missed 66 measured coefficients by 20 μV/K in the median, and nine in ten by under 70. Our checks add no k-points between the lines that a note describes, so a value can occasionally be off by several times what they show, above all where many bands cross near an edge, as in a supercell."}, "notes": ["Each mass is that of one parabolic band with as many electrons and the same conductivity or Seebeck coefficient. Those are of the electrons alone, and count the undoped crystal's own among them.", "The values without an axis are for grains of all orientations side by side. In so low a symmetry the axes are the conductivity's principal ones, which are found anew at each doping and temperature.", "While one sign of carrier conducts, the coefficient depends on how the relaxation time changes with energy, and not on its length. The second set of values has scattering in proportion to the density of states, which in doped crystals missed measurements by more, nearly always falling short, and sometimes had the wrong sign.", "The highest power factor is sought among the dopings of 10¹⁷ to 10²¹ per cm³ that give the coefficient the carriers' own sign, and leave the Fermi level within 0.5 eV of the gap.", "Doping only moves the Fermi level in the static crystal's bands, which is crude at 10²¹ per cm³. Phonon drag and polarons are left out, and whether the crystal can be so doped or so heated isn't calculated.", "The remaining notes are on the crystal's structure and ground state.", "r²SCAN+rVV10 puts Cu's and Ag's filled d levels too high, so such a compound's gap is typically 0.6 to 1.1 eV too narrow, and can close.", "With spin–orbit coupling a gap in r²SCAN+rVV10 is usually too narrow, so it needn't be nearer the real one than the gap without."], "caution": "Some of these results are doubtful; see the notes after them.", "values": {"net_doping_per_cm3": [1e+18, 1e+19, 1e+20, 1e+21], "seebeck_coefficient_microvolt_per_K": {"300 K": [-404, -212, -64, null], "600 K": [-487, -291, -114, null], "900 K": [-503, -338, -152, null]}, "seebeck_coefficient_with_scattering_by_density_of_states_microvolt_per_K": {"300 K": [-368, -177, -39, null], "600 K": [-447, -251, -83, null], "900 K": [-476, -297, -115, null]}, "seebeck_coefficient_by_axis_microvolt_per_K": {"best conducting": {"300 K": [-403, -211, -65, null], "600 K": [-488, -292, -115, null], "900 K": [-521, -338, -152, null]}, "second": {"300 K": [-403, -211, -65, null], "600 K": [-487, -291, -115, null], "900 K": [-488, -339, -154, null]}, "third": {"300 K": [-423, -226, -50, null], "600 K": [-484, -285, -91, null], "900 K": [-377, -320, -129, null]}}, "conductivity_over_relaxation_time_1e18_per_ohm_m_s": {"300 K": [0.088, 0.87, 7.9, null], "600 K": [0.082, 0.82, 7.6, null], "900 K": [0.083, 0.76, 7.1, null]}, "conductivity_over_relaxation_time_by_axis_1e18_per_ohm_m_s": {"best conducting": {"300 K": [0.17, 1.7, 16, null], "600 K": [0.16, 1.6, 15, null], "900 K": [0.16, 1.5, 14, null]}, "second": {"300 K": [0.076, 0.75, 6.8, null], "600 K": [0.071, 0.71, 6.5, null], "900 K": [0.073, 0.66, 6.2, null]}, "third": {"300 K": [0.013, 0.13, 1.3, null], "600 K": [0.013, 0.13, 1.1, null], "900 K": [0.013, 0.11, 0.98, null]}}, "undoped_seebeck_coefficient_microvolt_per_K": {"600 K": -308, "900 K": -275}, "undoped_seebeck_coefficient_with_scattering_by_density_of_states_microvolt_per_K": {"600 K": -427, "900 K": -411}, "undoped_seebeck_coefficient_by_axis_microvolt_per_K": {"best conducting": {"600 K": -670, "900 K": -488}, "second": {"600 K": -23, "900 K": -123}, "third": {"600 K": 389, "900 K": 308}}, "undoped_conductivity_over_relaxation_time_1e18_per_ohm_m_s": {"600 K": 0.00078, "900 K": 0.026}, "undoped_conductivity_over_relaxation_time_by_axis_1e18_per_ohm_m_s": {"best conducting": {"600 K": 0.0012, "900 K": 0.042}, "second": {"600 K": 0.00087, "900 K": 0.026}, "third": {"600 K": 0.00026, "900 K": 0.0085}}, "undoped_carriers_of_each_sign_per_cm3": {"600 K": 6400000000000000.0, "900 K": 2.4e+17}, "fermi_level_above_the_conduction_band_bottom_eV": {"300 K": [-0.06, 0.01, 0.15, null], "600 K": [-0.17, -0.05, 0.13, null], "900 K": [-0.3, -0.12, 0.11, null]}, "conductivity_mass_in_electron_masses": {"300 K": [0.32, 0.32, 0.36, null], "600 K": [0.34, 0.34, 0.37, null], "900 K": [0.37, 0.37, 0.4, null]}, "seebeck_mass_in_electron_masses": {"300 K": [0.5, 0.49, 0.47, null], "600 K": [0.48, 0.47, 0.46, null], "900 K": [0.46, 0.46, 0.44, null]}, "highest_power_factor_over_relaxation_time_1e10_W_per_m_K2_s": {"300 K": 4.4, "600 K": 10, "900 K": 16}, "doping_at_that_power_factor_per_cm3": {"300 K": 3e+19, "600 K": 6e+19, "900 K": 9e+19}, "seebeck_coefficient_at_that_power_factor_microvolt_per_K": {"300 K": -142, "600 K": -151, "900 K": -160}, "gap_of_these_bands_eV": 0.89}, "structure": {"cell": {"a": 8.394, "b": 4.189, "c": 9.517, "beta": 103.34}, "sites": [["Ag", "2e", 0.0858, 0.25, 0.0785], ["Y", "2e", 0.1922, 0.25, 0.7458], ["Mg", "2e", 0.667, 0.25, 0.6679], ["Te", "2e", 0.0859, 0.25, 0.3707], ["Te", "2e", 0.5834, 0.25, 0.3547], ["Te", "2e", 0.7197, 0.25, 0.9936]], "relaxed_in": "r²SCAN+rVV10", "starting_structure": "a calculated one from the Alexandria database"}, "ground_state": {"method": "r²SCAN+rVV10", "program": "dft", "energy_above_hull_meV_per_atom": 47, "magnetic_order": "none"}, "notes_on_the_results": {"notes": ["The bands are r²SCAN's, corrected by a fit to HSE06's own levels at 36 k-points. Near the edges the fit misses a point that is left out of it by about 3 meV, on average.", "The bands have a gap of 0.89 eV, against a gap of 0.61 eV in r²SCAN with spin–orbit coupling. HSE06 was made self-consistent on a thin k-mesh, which can widen a narrow gap by about 0.05 eV.", "Within 0.3 eV of their bottom, the conduction bands have minima at the zone-boundary point k = (0, 0, 0.5) (one valley). Here k is in the reciprocal axes of the conventional cell. Valleys with a barrier of under 15 meV between them count as one. Where two bands cross, the interpolation can make the crossing look like a valley.", "The sums count the calculated bands' states within 1.2 eV of the band edges, with BoltzTraP2's limit on the Fermi function's argument (fd._FD_XMAX) set to 60. For the second set, our script finds the mean squared velocity at each energy in bins of 0.005 meV, on up to eight randomly shifted k-meshes.", "BoltzTraP2 interpolated the bands from 620 k-points that symmetry leaves distinct, and misses further points near the edges by about 1 meV. The crystal's lattice planes lie up to 9.3 Å apart, so each k-point near a band edge was put on a line of 16 across the zone, at right angles to those planes. As a check, the sums were repeated with lines of half as many, and with a Fourier series that is smoother from one line to the next, each time with other random shifts. That changes the given tables of Seebeck coefficients and conductivities by 1% or less, with a coefficient's size taken as at least 86 μV/K and at most 500.", "The undoped crystal's own electrons and holes change the coefficient by 10 μV/K or more up to 10¹⁸ per cm³ at 900 K, and the second set's often at heavier doping and lower temperature too. Those values hang on the gap, and on giving electrons and holes the same relaxation time.", "The undoped values hang on the gap, and the coefficient above all on the assumption that electrons and holes have the same relaxation time. At 600 K they hold only for a perfect crystal, since a real one's defects can outnumber so few carriers. At 300 K so few carriers cross the gap that they aren't given.", "A null Seebeck coefficient at one doping is where the Fermi level would lie over 0.5 eV beyond the gap, which wasn't calculated."]}, "run_times": {"this_property": ["r²SCAN single point, 2 runs (12 atoms): 15 s (30 k-points) and 25 s (120 k-points) on 4 vCPUs (AMD EPYC).", "r²SCAN single point with band energies (12 atoms, 72 k-points, bands at 141 k-points): 14 s on 16 vCPUs (AMD EPYC).", "r²SCAN single point with band energies, 2 runs (12 atoms, 72 k-points): 16 s (bands at 10 k-points) and 19 s (bands at 21 k-points) on 4 vCPUs (AMD EPYC).", "r²SCAN+SOC single point with band energies, 5 runs (12 atoms, 60 k-points): from 20 s (bands at 54 k-points) to 87 s (bands at 78 k-points) on 16 vCPUs, summing to 4.2 min.", "Gaussian-process model of a hybrid's correction to the bands, 3 runs: 1 s each on 4 vCPUs (AMD EPYC), summing to 3 s.", "HSE06+SOC single point with band energies, 3 runs (12 atoms, 12 k-points, light settings): from 73 s (bands at 9 k-points) to 1.8 min (bands at 12 k-points) on 32 vCPUs (Intel Xeon), summing to 4.5 min.", "r²SCAN+SOC single point with band energies, 5 runs (12 atoms, 60 k-points): from 35 s (bands at 87 k-points) to 2.5 min (bands at 86 k-points) on 16 vCPUs (Intel Xeon), summing to 6.9 min.", "BoltzTraP2, band interpolation and Boltzmann transport, 3 runs (12 atoms, 9 bands): from 6 s (317 irreducible k-points) to 8 s (620 irreducible k-points) on 4 vCPUs (AMD EPYC), summing to 21 s.", "BoltzTraP2, band interpolation and search for valleys (12 atoms, 9 bands, 193 irreducible k-points): 2 s on 4 vCPUs (AMD EPYC).", "Together these used 5.5 vCPU-hours."]}}